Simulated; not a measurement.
{"formula": "Li2YPuF8", "space_group": "I-4", "property": "band gap", "method": {"name": "HSE06, without phonons or spin–orbit coupling", "program": "dft", "known_error": "We have no test on such magnets, and in our tests on four magnetic dioxides of actinides HSE06 missed the measured gap by 0.3 eV on average."}, "notes": ["Spin–orbit coupling, which is left out, splits a partly filled f shell, and may change this gap markedly.", "Coordinates of k are in the reciprocal axes of the conventional cell.", "The remaining notes are on the crystal's structure and ground state.", "A partly filled 5f shell has several states in r²SCAN, and a calculation can end in one that is up to 0.1 eV per atom above the lowest, with another gap and another ranking of the magnetic orders.", "r²SCAN puts the filled 5f levels of plutonium too high and the empty ones too low, so the real gap may be much wider than r²SCAN's, as it was by 1.5 to 2 eV in our tests of three dioxides.", "r²SCAN can choose the wrong magnetic order, or give one to a crystal that really has none."], "caution": "The crystal's structure or ground state is in some doubt; see the notes after the results.", "values": {"band_gap_eV": 3.71, "gap_type": "direct", "valence_top_at": "zone-boundary point k = (0.5, 0, 0.5)", "conduction_bottom_at": "zone-boundary point k = (0.5, 0, 0.5)", "least_direct_gap_eV": 3.71, "band_gap_with_spin_orbit_eV": null}, "structure": {"cell": {"a": 5.216, "c": 11.074}, "sites": [["Li", "2a", 0, 0, 0], ["Li", "2c", 0, 0.5, 0.25], ["Y", "2b", 0, 0, 0.5], ["Pu", "2d", 0, 0.5, 0.75], ["F", "8g", 0.153, 0.224, 0.336], ["F", "8g", 0.1703, 0.725, 0.9222]], "relaxed_in": "r²SCAN", "starting_structure": "a calculated one from the Alexandria database"}, "ground_state": {"method": "r²SCAN", "program": "dft", "energy_above_hull_meV_per_atom": 26, "band_gap_eV": 1.01, "band_gap_with_spin_orbit_eV": 0.85, "magnetic_order": "ferromagnetic", "kind_of_order_is_decided_in_this_method": false}, "notes_on_the_results": {"notes": ["Both edges belong to the majority spin.", "The valence bands are as high at the zone-boundary point k = (0.5, 0.5, 0), to within 0.01 eV.", "HSE06 with spin–orbit coupling isn't set up here for magnets. The change that the coupling makes in r²SCAN would leave a gap of 3.55 eV, but what it does to this partly filled shell there needn't hold in HSE06.", "The remaining notes are on the crystal's structure and ground state.", "The ground state's moments on plutonium are the spins alone, without the orbital moments that spin–orbit coupling brings. The real moments on plutonium, and their order, may be quite different, or they may vanish.", "The magnetic order is undecided, since the lowest states are too close to rank with confidence.", "A distortion to a lower symmetry strains the crystal by up to 0.5% and shifts atoms by up to 0.04 Å, which is averaged out in the structure that is given.", "A run with spin–orbit coupling can settle in several states, so it was started both afresh and from the saved density of a run without the coupling. The start from the density gives the values with the coupling, since it ended 178 meV per Pu atom below the fresh start, which had a gap of 0.17 eV. These starts can't rule out a still lower state. Each run that read the density was on the DFT code, and its time includes a repeat of the run that saved it."]}, "run_times": {"this_property": ["HSE06 single point with band energies, 2 runs (12 atoms, 48 k-points, bands at 5 k-points, spin-polarised): 2.4 to 2.7 min each on 16 vCPUs (AMD EPYC).", "PBEsol+U single point, 2 runs (12 atoms, 16 k-points, spin-polarised): 13 to 32 s each on 4 vCPUs (Intel Xeon).", "PBEsol+U search for the lowest filling of the orbitals (12 atoms, 16 k-points, spin-polarised, light settings): 53 s on 4 vCPUs (Intel Xeon).", "Together these used 88 vCPU-minutes."]}}